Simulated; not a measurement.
{"material": "amorphous SiO₂/largely crystalline HfO₂ with an oxide layer of 50% Bi and 50% Ge", "family": "dipole layers between amorphous silica and largely crystalline hafnia", "design": {"dopant": "Ge", "codopant": "Bi", "share": 50}, "added_cations_1e14_per_cm2": {"Bi": 3.63, "Ge": 3.63}, "method": "Learned potentials made this structure. NEP89 quenched the two films, and PET-MAD relaxed them, and then, with every mass set to 25 u, melted the middle of the stack at 5000 K, held it at 3200 K for 4.5 ps, cooled it to 1400 K in 9 ps and then to 100 K, and relaxed it. r²SCAN at 500 eV (PAW, Γ point, dipole correction) then relaxed it for up to 12 steps, towards 0.12 eV/Å. Atoms tagged 0 stayed where the potentials put them, and those tagged 2 moved as one body. The undoped stacks' and crystalline oxides' values were calculated beforehand in the DFT code, with the same PAW files. A threshold shift is the vacuum step of a blank, which is the same stack with a layer of HfO₂, less this stack's.", "check_against_measurements": "This method missed its check: for six elements, differences between mean shifts were 0.32 V off, where 0.25 was allowed and predicting no change gives 0.44. That supports a large change's direction, and not its size. The other quantities are unchecked. No measured shift was compared for Bi. No measured shift was compared for Ge.", "limits": "There is no silicon channel, gate metal or fixed charge, and the layer was put at the interface by hand. The potentials have no explicit long-range electrostatics. PET-MAD's energies favour large dipoles more than r²SCAN's do, so it probably exaggerates differences between layers. The slab's free faces can set its gap. The melt's height is fixed by an assumed volume for each oxide, which the added thickness mostly repeats.", "note": "This is one small glass. Its step scatters from glass to glass by 0.6 to 1.2 V, depending on the layer, so only the mean of many is a prediction. A state's shares are as the DFT code divides it among the atoms, and another division would give other shares.", "zero_of_the_shifts": "The blank only adds HfO₂ to HfO₂, which should shift nothing, yet its vacuum step lies 0.26 ± 0.05 V from that of the stack with no layer, for an unknown cause. So the zero of these shifts is unsure by about that much, and those from the blank were mostly more negative than the measured ones.", "threshold_shift_of_all_cells_V": {"mean": -0.493, "standard_error": 0.067, "cells": 128, "mean_from_the_stack_with_no_layer": -0.228}, "r2SCAN": {"vacuum_step_hafnia_less_silica_eV": -1.941, "slab_gap_eV": 3.371, "highest_filled_state_shares": {"Si": 0.02, "O": 0.82, "Hf": 0.0, "Ge": 0.01, "Bi": 0.14}, "lowest_empty_state_shares": {"Si": 0.03, "O": 0.41, "Hf": 0.01, "Ge": 0.01, "Bi": 0.54}, "threshold_shift_V": 0.98, "largest_force_left_eV_per_angstrom": 0.101, "dopants": {"Bi": {"effective_coordination_number": 3.3, "oxygen_bond_angstrom": 2.151, "share_of_its_oxygens_on_Si": 0.77, "share_of_its_oxygens_on_Hf": 0.15}, "Ge": {"effective_coordination_number": 4.17, "oxygen_bond_angstrom": 1.777, "share_of_its_oxygens_on_Si": 0.25, "share_of_its_oxygens_on_Hf": 0.5}}, "Si_O_Si_bridges": 40, "oxygens_on_one_Si": 16, "O_O_bonds": 0}, "structure_from_the_learned_potentials": {"cell_angstrom": [10.5, 10.5, 29.0], "elements": "Si O Si O O Si Si O Si O O O O Si O Si O O O O Si O Si O O Si Si Si O O O O Si O O Si O O O Si O O O Si O Si O O O O O O O Si Si O O O O O O O Si Si Si O Si O O Si O O Hf Hf Hf Hf Hf O O O Hf Hf O Hf Hf O O O O O O Hf O O O O O O Hf Hf O Hf O O O O O O Hf O O O Hf O Hf O Hf Hf O O O O O Hf O Hf O O O O O Hf Hf O Hf Hf O O O O O O O O Ge O O O Ge Bi O O O Ge O O Bi O Bi O Ge Bi O O O O", "tags": "1111001010010000000001011110000101010010101000101011001100011111111100112221222221112211211212121111121211121212221211212212121212211221211121221111111111111111111111", "positions_angstrom": [[6.998, 4.744, 8.886], [2.695, 4.339, 16.904], [9.669, 0.757, 10.965], [9.873, 10.082, 12.091], [0.617, 8.298, 5.54], [5.634, 7.336, 8.221], [4.871, 3.132, 10.492], [6.863, 6.361, 8.671], [9.947, 9.444, 13.575], [8.092, 10.269, 7.617], [0.619, 5.64, 5.676], [4.736, 7.888, 9.444], [3.835, 1.949, 5.05], [0.667, 4.243, 6.506], [4.625, 6.351, 7.395], [8.202, 0.136, 6.022], [4.425, 3.103, 7.292], [7.179, 9.641, 5.21], [0.771, 4.534, 8.105], [8.822, 2.155, 8.251], [4.677, 1.736, 8.13], [5.551, 4.267, 9.552], [8.435, 2.931, 6.884], [2.313, 9.225, 9.577], [6.882, 6.153, 18.425], [1.834, 6.822, 11.684], [3.955, 2.914, 13.174], [1.352, 7.004, 6.136], [7.817, 1.752, 5.899], [5.42, 7.312, 5.049], [9.778, 3.491, 6.184], [10.045, 8.807, 9.629], [3.579, 0.453, 5.693], [9.118, 2.619, 18.332], [2.006, 3.444, 6.074], [3.679, 8.742, 10.333], [9.753, 10.49, 5.542], [1.272, 7.04, 7.77], [3.904, 3.644, 11.684], [5.799, 8.831, 5.615], [4.511, 10.01, 10.842], [2.869, 7.014, 5.588], [2.689, 3.251, 14.096], [7.788, 0.97, 8.665], [6.238, 1.427, 8.454], [0.658, 9.84, 6.038], [8.234, 7.5, 11.265], [2.009, 0.063, 5.483], [9.908, 6.28, 9.528], [0.725, 9.852, 7.647], [8.215, 0.508, 10.172], [8.111, 4.33, 9.947], [3.978, 0.544, 7.271], [3.627, 3.347, 5.896], [7.747, 7.411, 12.834], [0.45, 0.634, 9.967], [5.976, 8.555, 7.208], [4.214, 4.76, 5.297], [7.401, 4.099, 7.407], [8.956, 8.146, 13.69], [7.528, 5.87, 13.3], [4.035, 2.075, 9.578], [9.247, 6.409, 16.481], [0.874, 5.927, 8.932], [9.681, 7.529, 10.528], [1.846, 5.913, 10.28], [0.82, 9.738, 9.225], [0.342, 7.476, 11.669], [4.566, 9.791, 5.132], [4.319, 6.324, 5.792], [9.588, 2.204, 11.635], [1.894, 6.313, 13.263], [6.862, 4.416, 22.419], [9.449, 2.663, 23.518], [4.199, 9.666, 23.511], [2.521, 0.69, 18.394], [9.451, 9.663, 23.515], [8.302, 0.917, 23.943], [5.453, 6.164, 21.935], [2.731, 6.165, 22.13], [1.615, 4.416, 22.422], [5.311, 6.213, 19.71], [1.668, 6.066, 18.563], [10.495, 2.617, 19.827], [9.448, 6.162, 23.517], [5.493, 4.419, 23.894], [1.299, 9.541, 18.286], [1.369, 4.368, 20.284], [0.243, 7.918, 23.884], [4.044, 7.847, 20.095], [6.54, 2.748, 18.28], [1.616, 7.916, 22.414], [0.032, 2.354, 15.696], [8.301, 4.416, 23.946], [4.072, 1.154, 19.636], [0.242, 4.412, 23.892], [6.597, 9.634, 18.292], [1.328, 0.865, 20.219], [2.634, 7.93, 18.626], [1.931, 2.835, 15.858], [6.559, 0.929, 20.232], [6.864, 7.911, 22.416], [9.661, 6.775, 18.024], [2.728, 2.668, 22.134], [9.354, 4.573, 19.855], [4.032, 4.351, 19.44], [9.087, 9.682, 18.287], [0.204, 2.658, 21.936], [5.322, 2.701, 19.854], [7.983, 6.162, 22.124], [6.55, 7.94, 20.232], [5.45, 2.674, 21.935], [6.866, 0.916, 22.416], [2.728, 9.667, 22.123], [10.432, 9.669, 19.833], [5.492, 0.918, 23.883], [7.926, 0.9, 18.501], [5.212, 9.678, 19.756], [8.302, 7.909, 23.943], [9.278, 7.902, 20.168], [7.978, 2.668, 22.129], [3.052, 7.92, 23.941], [9.318, 0.904, 20.096], [4.199, 2.668, 23.52], [1.348, 7.943, 20.281], [1.613, 0.916, 22.416], [4.219, 6.689, 17.885], [3.052, 0.914, 23.942], [8.062, 7.581, 16.362], [0.201, 9.667, 21.93], [5.493, 7.916, 23.887], [7.931, 8.014, 18.625], [7.898, 4.288, 18.485], [3.052, 4.419, 23.951], [4.2, 6.166, 23.52], [0.059, 6.23, 19.854], [5.451, 9.662, 21.928], [7.915, 1.056, 16.492], [2.818, 1.267, 16.553], [6.529, 4.437, 20.278], [0.208, 6.161, 21.937], [3.988, 1.29, 12.98], [0.242, 0.911, 23.89], [7.975, 9.663, 22.134], [8.993, 1.68, 15.253], [8.073, 2.71, 14.212], [3.812, 9.581, 18.284], [6.138, 2.287, 11.183], [4.235, 6.935, 16.109], [6.939, 9.15, 15.3], [2.501, 7.431, 15.973], [5.419, 3.308, 13.76], [1.542, 2.709, 18.433], [2.395, 4.387, 18.642], [3.111, 7.809, 11.548], [10.459, 6.447, 15.421], [5.677, 0.383, 12.254], [8.593, 4.932, 16.642], [6.554, 4.604, 14.891], [6.494, 8.353, 13.262], [1.325, 7.261, 14.652], [7.987, 3.524, 11.901], [0.882, 8.883, 14.118], [9.333, 0.059, 14.556], [4.693, 5.665, 15.088], [5.134, 8.402, 15.906]]}, "structure_after_r2SCAN": {"cell_angstrom": [10.5, 10.5, 29.0], "elements": "Si O Si O O Si Si O Si O O O O Si O Si O O O O Si O Si O O Si Si Si O O O O Si O O Si O O O Si O O O Si O Si O O O O O O O Si Si O O O O O O O Si Si Si O Si O O Si O O Hf Hf Hf Hf Hf O O O Hf Hf O Hf Hf O O O O O O Hf O O O O O O Hf Hf O Hf O O O O O O Hf O O O Hf O Hf O Hf Hf O O O O O Hf O Hf O O O O O Hf Hf O Hf Hf O O O O O O O O Ge O O O Ge Bi O O O Ge O O Bi O Bi O Ge Bi O O O O", "tags": "1111001010010000000001011110000101010010101000101011001100011111111100112221222221112211211212121111121211121212221211212212121212211221211121221111111111111111111111", "positions_angstrom": [[7.018, 4.755, 8.868], [2.98, 4.815, 16.917], [9.689, 0.837, 10.927], [9.944, 10.214, 12.085], [0.617, 8.298, 5.54], [5.634, 7.336, 8.221], [4.931, 3.153, 10.452], [6.863, 6.361, 8.671], [10.166, 9.662, 13.583], [8.092, 10.269, 7.617], [0.619, 5.64, 5.676], [4.779, 7.962, 9.44], [3.835, 1.949, 5.05], [0.667, 4.243, 6.506], [4.625, 6.351, 7.395], [8.202, 0.136, 6.022], [4.425, 3.103, 7.292], [7.179, 9.641, 5.21], [0.771, 4.534, 8.105], [8.822, 2.155, 8.251], [4.677, 1.736, 8.13], [5.568, 4.288, 9.502], [8.435, 2.931, 6.884], [2.316, 9.244, 9.586], [7.17, 6.635, 18.49], [1.923, 6.833, 11.669], [4.313, 3.097, 13.184], [1.352, 7.004, 6.136], [7.817, 1.752, 5.899], [5.42, 7.312, 5.049], [9.778, 3.491, 6.184], [10.069, 8.842, 9.676], [3.579, 0.453, 5.693], [9.419, 3.115, 18.358], [2.006, 3.444, 6.074], [3.7, 8.793, 10.322], [9.753, 10.49, 5.542], [1.272, 7.04, 7.77], [4.018, 3.684, 11.667], [5.799, 8.831, 5.615], [4.451, 10.097, 10.878], [2.869, 7.014, 5.588], [3.121, 3.507, 14.173], [7.788, 0.97, 8.665], [6.238, 1.427, 8.454], [0.658, 9.84, 6.038], [8.355, 7.53, 11.4], [2.009, 0.063, 5.483], [9.948, 6.303, 9.571], [0.725, 9.852, 7.647], [8.225, 0.508, 10.172], [8.145, 4.36, 9.914], [3.978, 0.544, 7.271], [3.627, 3.347, 5.896], [7.96, 7.541, 12.998], [0.457, 0.695, 9.916], [5.976, 8.555, 7.208], [4.214, 4.76, 5.297], [7.401, 4.099, 7.407], [9.146, 8.395, 13.781], [7.84, 6.032, 13.574], [4.061, 2.084, 9.587], [9.495, 6.842, 16.519], [0.895, 5.926, 8.936], [9.755, 7.553, 10.578], [1.891, 5.915, 10.272], [0.828, 9.771, 9.224], [0.444, 7.507, 11.686], [4.566, 9.791, 5.132], [4.319, 6.324, 5.792], [9.556, 2.286, 11.57], [2.017, 6.381, 13.269], [7.134, 4.91, 22.455], [9.721, 3.156, 23.554], [4.471, 10.159, 23.546], [2.829, 1.163, 18.462], [9.724, 10.156, 23.551], [8.574, 1.41, 23.979], [5.725, 6.657, 21.97], [3.003, 6.658, 22.166], [1.887, 4.91, 22.458], [5.594, 6.69, 19.74], [1.964, 6.557, 18.597], [10.784, 3.111, 19.856], [9.72, 6.655, 23.553], [5.765, 4.912, 23.93], [1.608, 10.018, 18.331], [1.662, 4.861, 20.314], [0.515, 8.411, 23.92], [4.339, 8.318, 20.157], [6.839, 3.228, 18.306], [1.888, 8.41, 22.45], [0.4, 2.665, 15.701], [8.573, 4.91, 23.982], [4.369, 1.64, 19.695], [0.514, 4.905, 23.927], [6.896, 10.12, 18.328], [1.62, 1.355, 20.264], [2.952, 8.414, 18.699], [2.272, 3.252, 15.898], [6.855, 1.421, 20.269], [7.136, 8.404, 22.451], [9.925, 7.188, 18.066], [3.0, 3.161, 22.17], [9.644, 5.046, 19.918], [4.319, 4.82, 19.466], [9.395, 10.15, 18.329], [0.476, 3.152, 21.972], [5.619, 3.18, 19.886], [8.255, 6.655, 22.16], [6.839, 8.435, 20.268], [5.722, 3.167, 21.97], [7.138, 1.409, 22.452], [3.0, 10.16, 22.158], [10.73, 10.15, 19.864], [5.764, 1.411, 23.918], [8.239, 1.374, 18.511], [5.53, 10.171, 19.798], [8.574, 8.402, 23.979], [9.574, 8.377, 20.199], [8.25, 3.161, 22.165], [3.324, 8.413, 23.977], [9.617, 1.393, 20.11], [4.471, 3.161, 23.556], [1.635, 8.428, 20.324], [1.885, 1.409, 22.452], [4.487, 7.141, 17.925], [3.324, 1.408, 23.977], [8.343, 8.046, 16.434], [0.473, 10.16, 21.966], [5.765, 8.41, 23.923], [8.225, 8.495, 18.663], [8.189, 4.766, 18.546], [3.324, 4.912, 23.987], [4.473, 6.66, 23.556], [0.347, 6.709, 19.885], [5.723, 10.155, 21.963], [8.28, 1.463, 16.515], [3.199, 1.744, 16.645], [6.815, 4.909, 20.317], [0.48, 6.654, 21.973], [4.404, 1.46, 13.145], [0.514, 1.404, 23.926], [8.247, 10.156, 22.169], [9.375, 1.969, 15.242], [8.443, 2.999, 14.211], [4.12, 10.063, 18.355], [6.232, 2.335, 11.107], [4.522, 7.267, 16.122], [7.138, 9.482, 15.29], [2.809, 7.724, 15.832], [5.783, 3.695, 13.554], [1.833, 3.192, 18.466], [2.686, 4.875, 18.657], [3.193, 7.819, 11.522], [10.72, 6.804, 15.484], [5.847, 0.406, 12.116], [8.806, 5.384, 16.675], [6.869, 4.707, 15.032], [6.685, 8.475, 13.385], [1.582, 7.483, 14.59], [8.022, 3.661, 11.9], [1.134, 9.08, 13.993], [9.698, 0.328, 14.591], [5.141, 6.0, 15.195], [5.352, 8.79, 15.966]]}, "run_times": ["melt and quench of 2 cells with the learned potential PET-MAD, 64 runs (166 atoms): 2,166 to 7,622 s each on 4 vCPUs (AMD EPYC, Intel Xeon).", "r²SCAN relaxation, 128 runs (166 atoms): 136 to 1,329 s each on 16 vCPUs (AMD EPYC, Intel Xeon).", "HSE06 single point, 4 runs (166 atoms): 404 to 640 s each on 16 vCPUs (AMD EPYC, Intel Xeon)."]}